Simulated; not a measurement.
{"formula": "CsRbTiF6", "space_group": "P312", "property": "spin–orbit splittings at the band edges", "method": {"name": "r²SCAN with spin–orbit coupling", "program": "dft", "known_error": "In our tests on 11 semiconductors with no atom heavier than tellurium, r²SCAN's split-off energies were typically 5% under the measured ones (in Carrier and Wei, arXiv:cond-mat/0403409), while its gaps are usually too narrow, and its spin splittings have had only one test against measurement (Sakano et al., arXiv:1205.3005)."}, "notes": ["The bands, and so the gap, were made self-consistent with spin–orbit coupling, with no atom moved.", "The remaining notes are on the crystal's structure and ground state.", "The gap of a halide in r²SCAN is typically 25 to 35% too narrow, by our tests."], "values": {"r²SCAN_gap_without_the_coupling_eV": 5.58, "r²SCAN_gap_with_the_coupling_eV": 5.57, "valence_top_at": "Γ", "conduction_bottom_at": "Γ", "valence_spin_splitting_meV": 0, "valence_spin_splitting_coefficient_α_eV_Å": "under 0.05", "conduction_spin_splitting_meV": 0, "conduction_spin_splitting_coefficient_α_eV_Å": "under 0.05"}, "structure": {"cell": {"a": 6.476, "c": 5.577}, "sites": [["Cs", "1a", 0, 0, 0], ["Rb", "1d", "1/3", "2/3", 0.5], ["Ti", "1f", "2/3", "1/3", 0.5], ["F", "6l", 0.4275, 0.0956, 0.6917]], "relaxed_in": "r²SCAN", "starting_structure": "a calculated one from the Alexandria database"}, "ground_state": {"method": "r²SCAN", "program": "dft", "energy_above_hull_meV_per_atom": 62, "magnetic_order": "none"}, "notes_on_the_results": {"notes": ["Without the coupling, the conduction edge at Γ has three levels within 59 meV. With it, the second pair of levels there lies 51 meV higher than the first, and the third 79 meV higher. The closest fit to one threefold level has a split-off energy of 36 meV, with the reverse of the coupling's sign in p orbitals. That doesn't count as a value, since unrelated levels can fit so small an energy by chance.", "Without the coupling, the valence edge isn't a threefold level that lies clear of the other bands, so it gets no split-off energy.", "Spins at the valence edge: the band's two branches lie within 1 meV of each other. Near Γ they have no splitting that is linear in k, or one with a coefficient under 0.05 eV Å. The fit gives about 0.006, which is too small to be resolved here.", "Spins at the conduction edge: the band's two branches lie within 1 meV of each other. Near Γ they have no splitting that is linear in k, or one with a coefficient under 0.05 eV Å. The fit gives about 0.008, which is too small to be resolved here."]}, "run_times": {"this_property": ["r²SCAN+SOC single point with band energies (9 atoms, 4×4×4 k-mesh, with a search for the band edges over many further k-points): 16 s on 16 vCPUs (Intel Xeon)."]}}